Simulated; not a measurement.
{"formula": "NiAu3", "space_group": "P4/mmm", "property": "Bader charges", "method": {"name": "r²SCAN, with Bader's analysis of the density", "program": "our DFT code", "known_error": "In our tests on over 100 crystals, our DFT code's and VASP's mean charges of an element differed by 0.01 e in the median, and by about 0.3 e at most, in perchlorates, where our DFT code's match a calculation with all the electrons."}, "notes": ["Sites are numbered by element in the order of the structure's list, and are given only where an element's atoms differ by 0.05 e or more.", "A Bader charge is not an oxidation state: in a salt it's usually smaller, and in an alloy it also counts how the atoms share the space.", "Our own script averages the atoms' charges, and gives any maximum of the density on a bond between two like atoms of a non-metal or metalloid to those atoms.", "Electrons between the atoms, as in an electride, count as an atom's unless the density has a maximum there.", "The values leave out spin–orbit coupling."], "caution": "The crystal's structure or ground state is in some doubt; see the notes after the results.", "values": {"mean_charges_e": {"Ni": 0.39, "Au": -0.13}, "charges_of_unlike_sites_e": {"Au1": -0.02, "Au2": -0.19}, "mean_basin_volumes_Å3": {"Ni": 10.5, "Au": 17.5}}, "structure": {"cell": {"a": 2.933, "c": 7.307}, "sites": [["Ni", "1a", 0, 0, 0], ["Au", "1b", 0, 0, 0.5], ["Au", "2h", 0.5, 0.5, 0.2206]], "relaxed_in": "r²SCAN", "starting_structure": "a calculated one from the Alexandria database"}, "ground_state": {"method": "r²SCAN", "program": "our DFT code", "energy_above_hull_meV_per_atom": 54, "magnetic_order": "antiferromagnetic"}, "notes_on_the_results": {"notes": ["The remaining notes are on the crystal's structure and ground state.", "Learned potentials relaxed some other structures of this formula and put them higher, and DFT didn't calculate them, so one may still be lower.", "Only some starts reach its moments, and DFT often gives such a metal moments that the real one lacks, so this one's may not be real."]}, "run_times": {"this_property": ["Our DFT code, r²SCAN single point with Bader charges (8 atoms, 1,728 k-points, spin-polarised): 31 s on 16 vCPUs (AMD EPYC)."]}}